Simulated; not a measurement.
{"formula": "SbO2F", "space_group": "Cc", "property": "point defect", "of": {"defect": "Mo on Sb's site"}, "method": {"name": "r²SCAN supercell at one k-point, searched from several starting structures in PBEsol, relaxed in VASP, given its energies by single points in our DFT code, corrected for its size, and set against HSE06's band edges", "program": "VASP 6.6.1 for the supercells' structures, with our DFT code for their energies, our DFT code for the band edges and the permittivity, and pydefect 0.10.1 for the correction", "known_error": "Twenty donors' levels were 0.15 eV from measured ones on average, but the seven deeper than 0.1 eV were 0.4 off and the worst 1.4; formation energies were 0.5 eV off for Schottky and Frenkel pairs, nearly all in halides, and a like calculation of neutral oxygen vacancies was 0.8 eV off. All those tests but the oxygen vacancies' had VASP's energies for the supercells, and not our DFT code's. The cells weren't relaxed again in our DFT code, which would usually change the energies only slightly. A capture's relaxation and emission peak are more sensitive to that."}, "notes": ["Charges from +1 to −1 were calculated, in a supercell of 64 atoms whose images lie 10.1 Å apart. There, at one mean-value k-point, away from Γ, VASP relaxed ten defect structures with PBEsol, and then, with r²SCAN, the best at each charge that the defect held. A relaxation stops, often at its first step in the second functional, once it is predicted to gain under 4 meV more in the first or 8 meV in the second, and that gain is counted. One that runs out of steps may have up to 50 meV left. The size correction (after Kumagai and Oba) uses a static permittivity of 8.8 to 14.1 by axis.", "The remaining notes are on the crystal's structure and ground state.", "The gap in r²SCAN is typically 20 to 30% too narrow, by our tests."], "caution": "Some of these results are doubtful; see the notes after them.", "values": {"host_band_gap_eV": 3.23, "stable_charges": [1, 0], "further_charges_may_be_stable": true, "transition_levels": [{"charges": "+1/0", "above_valence_band_eV": 2.66, "below_conduction_band_eV": 0.58, "kind": "electron localised at the defect"}], "formation_energy_with_fermi_level_at_valence_band_top_eV": {"+1": -2.39, "0": 0.27}, "formation_energy_with_fermi_level_in_mid_gap_eV": -0.77, "growth_for_these_energies": {"chemical_potentials_from_elements_at_0_K_eV": {"Mo": -7.4, "Sb": -4.17}, "in_equilibrium_with": ["the phases into which the crystal would decompose, in its place", "solid Sb₂O₅", "solid SbOF₃ (structure by analogy)", "solid SbF₄ from the Materials Project", "solid MoO₂F₂ from Alexandria"]}, "unpaired_electrons": {"+1": 0, "0": 1}, "capture_of_a_carrier": {"charge_before": 0, "captures": "hole", "zero_phonon_line_eV": 2.66, "relaxation_energy_eV": 0.98, "mean_phonon_energy_meV": 86, "huang_rhys_factor": 11.4, "classical_barrier_to_nonradiative_capture_eV": 0.72, "emission_peak_if_radiative_eV": 1.68, "emission_width_at_300_K_eV": 0.71}}, "structure": {"cell": {"a": 8.618, "b": 5.17, "c": 5.468, "beta": 124.58}, "sites": [["Sb", "4a", 0, 0.2185, 0], ["O", "4a", 0.0665, 0.0781, 0.7489], ["O", "4a", 0.2403, 0.3804, 0.2622], ["F", "4a", 0.4315, 0.0559, 0.7495]], "relaxed_in": "r²SCAN", "starting_structure": "a calculated one from the Materials Project"}, "ground_state": {"method": "r²SCAN", "program": "our DFT code", "energy_above_hull_meV_per_atom": 24, "magnetic_order": "none"}, "notes_on_the_results": {"notes": ["Aligned by the mean electrostatic potential, HSE06's valence-band top lies 0.92 eV below r²SCAN's, and its conduction-band bottom 0.24 eV above r²SCAN's, whose gap is 2.08 eV with the supercell's settings. These values leave out spin–orbit coupling, which hardly changes the ground state's gap. Unless it is said below, a deep level stays put while those edges move, so its depth changes by that edge's shift.", "The formation energies and levels are from single points in our DFT code with r²SCAN, at the same k-point, on the structures that VASP relaxed: the perfect cell's and the defect's at a charge of +1, and also as the trapped electron distorts it. The elements' energies are our DFT code's too, as the chemical potentials are. The structures, the spins, the orbitals that decide which states count and the relaxation that follows a capture are VASP's. So are r²SCAN's own gap and band edges above, and the energy by which the perfect crystal traps a carrier, which therefore compares only roughly with the energies here.", "At the level (+1/0) the electron is localised on a single Mo (one with 2 F and 4 O neighbours). Its energy is taken from the orbital that it fills, in the distorted cell with that orbital empty, since r²SCAN would spread it out, and moves with the conduction-band bottom from r²SCAN to HSE06. It isn't known whether the defect can turn negative, since no starting structure put a second electron into the first one's distortion.", "At a charge of +1, it has 4 O at 1.76 to 1.85 Å and 2 F at 2.19 Å, where Sb had 4 O at 1.91 Å and 2 F at 2.09 to 2.12 Å. At a charge of 0 the defect has the localised electron. 68% of its orbital is on one Mo, with 16% in all on two O nearby. The Mo's 4 bonds to O, of 1.76 to 1.85 Å, lengthen by between 0.00 and 0.08 Å, and its 2 bonds to F, of 2.19 Å, lengthen by 0.07 Å.", "By these energies the crystal can't form from F₂ and O₂ at 1000 K and 1 bar (−1.09 eV for F and −1.10 eV for O), so, of the growths that its competing phases allow, the one that needs the least of those gases is taken, whether or not it is the best. These energies put the crystal 7 meV per atom above its competing phases of other formulas, which is within the functional's error, so it is taken as level with them, which narrows the chemical potentials' range or fixes them.", "At a charge of 0 the defect can capture a hole from the valence-band top, which frees 2.66 eV. The atoms then move, by 2.2 amu^½ Å in mass-weighted distance, and give 0.98 eV to phonons, so the emission peaks at 1.68 eV. Of that relaxation, 0.43 eV is the correction for the cell's size, mostly for the ions' polarisation beyond it. The motion and its forces are only those within the cell. By the forces that set off that motion, the phonons' mean energy is 86 meV, and so the Huang–Rhys factor is 11. That makes the band 0.68 eV wide at half its height in the cold, and 0.71 eV at 300 K. The two states' parabolas cross 0.72 eV up, which is the classical barrier to capture without light. Any error in HSE06's gap passes into these energies. Stiff modes rule the phonons' mean energy, so the Huang–Rhys factor is a lower bound. This isn't the light of a transition within Mo's own d or f shells, which wasn't calculated. The hole is taken from its band's edge, though by this method it first traps itself in this crystal, by 0.87 eV, which would lower the zero-phonon line by as much. In our tests in GaN, this method's emission peaks were 0.15 to 0.9 eV too low.", "Where Mo has a partly filled d or f shell, its levels are less sure, since r²SCAN misplaces such a shell. At a charge of −1 the extra electrons spread widely from each of the search's usual starting structures that settled in PBEsol, whose conduction band lies too low. So four distorted starting structures were relaxed again at a k-point where that band lies 0.60 eV higher. None gave a settled structure with those electrons localised in the gap. A DX centre isn't ruled out.", "With the Fermi level less than 2.39 eV above the valence-band top its energy is below zero, so it would form until it had pushed the Fermi level back.", "Only the nearest neighbours are listed, so longer bonds may be left out. HSE06 often makes so wide a gap too narrow, by a few tenths of an eV or, in the widest, by over 2 eV, so levels may lie further from one edge or both than is given, and one just inside the true gap may be missed. The edges' error also passes into the formation energies of charged states, and of those with a shallow or localised carrier.", "The remaining notes are on the crystal's structure and ground state.", "The crystal lies 24 meV per atom above another structure of this formula, one from our own calculations in space group P2_1/c, whose strongest bonds, judged by their lengths, form layers."]}, "run_times": {"this_property": ["Our DFT code, r²SCAN single point, 4 runs: from 8 s (8 atoms, 100 k-points) to 35 s (64 atoms, 1 k-point, charged cell) on 4 vCPUs (Intel Xeon), summing to 97 s.", "Our DFT code, HSE06 single point with band energies (8 atoms, 100 k-points, bands at 2 k-points): 24 s on 16 vCPUs (Intel Xeon).", "Our DFT code, r²SCAN single point with band energies (8 atoms, 196 k-points, bands at 4 k-points): 11 s on 4 vCPUs (Intel Xeon).", "Our DFT code, r²SCAN DFPT Γ-point phonons, permittivity and Born charges with their ground state (8 atoms, 144 k-points, further k-points of its own for the field's response): 36 s on 16 vCPUs (Intel Xeon).", "pydefect, finite-size charge corrections, 18 runs: 2 to 4 s each on 4 vCPUs (AMD EPYC), summing to 49 s.", "Our DFT code, r²SCAN single point with band energies (8 atoms, 196 k-points, bands at 18 k-points): 10 s on 4 vCPUs (Intel Xeon).", "Its runs, timed or not, include those on the perfect crystal, and any on an element, but not those behind its hull of competing phases."]}}